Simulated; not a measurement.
{"formula": "MnPaO3", "space_group": "R-3c", "property": "magnetic ground state among collinear orders", "method": {"name": "r²SCAN+U (U = 1.7 eV on Mn)", "program": "dft", "known_error": "On oxides and halides with a U in our tests, it told rightly whether a magnet has a net moment or is an antiferromagnet in 158 of 184, missed measured ordered moments by 0.3 μB on average, and gave an order to 10 of 11 that really have none."}, "notes": ["The moments are spins alone, and a site's is that within a sphere whose radius is about 0.4 of its atom's shortest bond.", "The values with spin–orbit coupling rest on a further run, with no atom moved and the spins started along c. All the others leave it out.", "Moments that are too large can reverse the polarisation's sign, as they do in iron.", "Few compounds of Pa have been made, so a missing competing phase is likelier than usual.", "A partly filled 5f shell has several states in r²SCAN, and a calculation can end in one that is up to 0.1 eV per atom above the lowest, with another gap and another ranking of the magnetic orders.", "The moments on protactinium are the spins alone, without the orbital moment, which opposes the spin and is usually as large or larger. The real moments on protactinium, and their order, may be quite different, or they may vanish.", "The fillings of the 5f orbitals in these states weren't compared, so some of the difference between them may not be a coupling of the spins."], "caution": "Some of these results are doubtful; see the notes after them.", "values": {"magnetic_order": "ferrimagnetic", "kind_of_order_is_decided_in_this_method": false, "net_moment_μB_per_formula_unit": 4.0, "magnetisation_T": 0.63, "site_moments_μB": {"Mn": 3.98, "Pa": -0.72, "O": 0.07}, "spin_polarisation_at_fermi_level_percent": -90, "with_spin_orbit": {"sizes_of_spin_moments_μB": {"Mn": 3.97, "Pa": 0.66}, "net_spin_moment_μB_per_formula_unit": 4.05}, "without_it_on_the_same_k_points": {"sizes_of_spin_moments_μB": {"Mn": 3.98, "Pa": 0.72}, "net_spin_moment_μB_per_formula_unit": 4.0}, "list_of_orders": [{"order": "the ground state's order (spins opposed in all of the Mn–Pa pairs at 3.57 Å and none of the Pa–Pa pairs at 4.22 Å)", "energy_meV_per_magnetic_atom": -18.9}, {"order": "spins opposed in 1/3 of the Mn–Pa pairs at 3.57 Å and 2/3 of the Pa–Pa pairs at 4.22 Å", "energy_meV_per_magnetic_atom": -17.4}, {"order": "spins opposed in 7/12 of the Mn–Pa pairs at 3.57 Å and half of the Pa–Pa pairs at 4.22 Å", "energy_meV_per_magnetic_atom": -16.2}, {"order": "parallel spins", "energy_meV_per_magnetic_atom": 0}]}, "structure": {"cell": {"a": 5.755, "c": 15.502}, "sites": [["Mn", "6a", 0, 0, 0.25], ["Pa", "6b", 0, 0, 0], ["O", "18e", 0.3495, 0, 0.25]], "relaxed_in": "r²SCAN+U (U = 1.7 eV on Mn)", "starting_structure": "a calculated one from the Open Quantum Materials Database"}, "ground_state": {"method": "r²SCAN+U", "program": "dft", "energy_above_hull_meV_per_atom": 218}, "notes_on_the_results": {"notes": ["By their coarse meshes of k-points, the list's energies can be several meV off.", "The polarisation is averaged over about 0.1 eV, and is negative since it favours the minority spin.", "The lowest calculated mixture of competing phases rests on the fitted energy of Mn, with which that metal's compounds are usually off by 0.1 eV for each of its atoms, and seldom by over 0.3. Alloys and other metal-rich compounds of Mn are left out in r²SCAN+U, and one of them might lower the mixture.", "The magnetic order is undecided, since the lowest states are too close to rank with confidence. One of them has opposed spins and no net moment, and the values are for another. Spins are opposed in all of the Mn–Pa pairs at 3.57 Å and in all at 3.88 Å.", "This is the lowest state found from ten collinear starts. The list's distances and energies, per Mn or Pa atom, are from rougher runs with fewer k-points, on the structure relaxed from parallel spins. With the two compared states relaxed and with the full k-points, this state lies 21 meV per Mn or Pa atom below parallel spins. The list leaves out further states, from −14.0 up.", "The electrons with a U may settle in several states, and this is the lowest that a search found in this cell.", "The majority spin has a gap of 3.07 eV, with the Fermi level within 0.05 eV of its upper edge. r²SCAN puts the filled 5f levels of protactinium too high and the empty ones too low, which can close a gap, and then makes its magnetic order and spin polarisation unreliable.", "The crystal comes out as a metal with its U, which suits insulators: a U favours moments, and an order of charges or orbitals that would open a gap can be missed.", "Spin–orbit coupling takes the ground state's density of states at the Fermi level from 0.06 to 0.24 per eV per atom."]}}